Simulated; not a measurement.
{"reaction": "Ti(NH2)3(NMe2) → Ti(NH2)2(NMe2) + NH2", "what": "Loss of NH2 from triamido(dimethylamido)titanium as a radical, in the gas", "ligands": {"NH2": "amido", "NMe2": "dimethylamido"}, "about": "Each species is calculated as one uncharged molecule in vacuum, in its lowest form found, whatever its form in a real solid, liquid or vapour. Molecules are chosen to fill series, and some have never been made.", "series": ["Loss of NH2 from M(NH2)3(NMe2) as a radical, in the gas", "Loss of X from Ti(NMe2)X3 as a radical, in the gas", "Loss of NH2 from Ti(NH2)3Z as a radical, in the gas", "Loss of NH2 from Ti(NH2)ₙ(NMe2)₄₋ₙ as a radical, in the gas"], "method": {"program": "The DFT code, in Gaussian basis sets, with all electrons and scalar relativity (X2C).", "structures": "Shapes, conformers and spins were searched with the learned potential OrbMol-v2. The lowest few of each spin were then relaxed in PBE0-D3(BJ), which also gave the harmonic vibrations. That used x2c-TZVPPall on C and H, and the energies' basis on other atoms.", "energies": "Single points on those structures, each with a search for lower electronic states, in x2c-TZVPPall (quadruple zeta from K on) with added diffuse functions, and with no counterpoise correction. Open shells are unrestricted, and so is a singlet where that lowers it. Each species has the spin that is lowest in ωB97M-V, which is the main method. ωB97M(2) is a double hybrid. Its second-order term can fail badly for a partly filled d shell, above all in the first row.", "CCSD(T)": "On restricted Hartree–Fock orbitals, in x2c-TZVPPall, plus MP2's change on going to x2c-QZVPPall with added diffuse functions. Hf to Hg instead have cc-pwCVTZ-PP and cc-pwCVQZ-PP, with core potentials. The valence is correlated, with any shells just under it, and the rest is frozen. It isn't extrapolated to a complete basis.", "thermal_terms": "An ideal gas at 1 bar, of rigid rotors with PBE0-D3(BJ)'s unscaled harmonic vibrations. The entropy of modes under about 100 cm⁻¹ is damped by Grimme's formula. Only one conformer counts, so entropies and free energies of floppy molecules are rough. All the methods share these terms, and the spin–orbit shift.", "charges_and_bond_orders": "Intrinsic charges and spin populations come from the DFT code's own form of intrinsic atomic orbitals, and bond orders are Wiberg–Mayer indices in similar orbitals.", "spin_orbit_coupling": "Only degenerate radicals' first-order lowering is counted, from their PBE0 orbitals, or for a free atom from the DFT code's built-in PBE atom."}, "check_against_measurements": "This reaction counts as unchecked, as the check had too few cases like it. On 30 measured transition metals' bond enthalpies (nearly all to F, Cl or methyl, and none of them to Zr or Hf), ωB97M-V is off by a mean of 18 kJ/mol (4.8%), and passes the marks that were set beforehand.", "check_of_the_search": "Of 139 random reactions that were searched again, with 2.5 times the effort and other random starts, 0 of 263 species and 2 of 32 saddles came out over 4 kJ/mol lower. The largest fall in a barrier was 41 kJ/mol (13%). The reaction enthalpies moved by a mean of 0.1 kJ/mol (0.04%). That leaves out 1 whose repeat hadn't ended.", "products_less_reactants": {"enthalpy_at_298_K_kJ_per_mol": {"ωB97M-V": 350.3, "PBE0-D3(BJ)": 349.1, "r²SCAN-D4": 360.9, "ωB97M(2)": 367.4, "CCSD(T)": 370.8}, "agreement": "The 5 values agree on its sign. They span 22 kJ/mol, or 6% of ωB97M-V's.", "its_parts_kJ_per_mol": {"ωB97M-V electronic energy": 363.4, "spin–orbit shift": 0.0, "PBE0-D3(BJ) zero-point energy": -17.9, "heating to 298 K": 4.8}, "PBE0-D3(BJ)_entropy_at_298_K_J_per_mol_K": 160, "ωB97M-V_Gibbs_energy_at_1_bar_kJ_per_mol": {"298 K": 303, "500 K": 270, "700 K": 239}, "D3(BJ)_dispersion's_part_of_PBE0's_value_kJ_per_mol": 9.1}, "the_broken_bond_in_PBE0-D3(BJ)": {"ligand": "NH2", "distances_Å": {"Ti–N": 1.906}, "bond_order": 0.99, "relaxed_force_constant_N_per_m": 305, "ligand's_intrinsic_charge_e": -0.39, "ligand's_Bader_charge_e": -0.57, "electronic_energy_to_part_the_unrelaxed_fragments_kJ_per_mol": 403, "their_relaxation_afterwards_kJ_per_mol": {"the rest": -38, "the ligand": -3}}, "ceilings_on_the_rate": {"method": "A rough ceiling, as no path was searched: the equilibrium constant, times the rate at which the two products would rejoin if every collision of hard spheres 5 Å across did so, and at most kT/h. A barrier to rejoining, a change of spin or the need to line up makes the real rate lower, perhaps by powers of ten. It's the forward rate alone, in the high-pressure limit, so a small molecule at a reactor's pressure can be far slower, and a surface far faster. The rates aren't checked against measurements, and an error of 10 kJ/mol changes one 8-fold at 300 °C. The methods share their entropies, whose error can be tenfold too, and isn't in the spread.", "200 °C": {"log10_of_the_rate_per_s": {"ωB97M-V": -20.3, "PBE0-D3(BJ)": -20.2, "r²SCAN-D4": -21.5, "ωB97M(2)": -22.2, "CCSD(T)": -22.6}, "spread_across_methods_in_powers_of_ten": 2.4, "in_ωB97M-V": {"set_by": "the products' parting", "ΔH_kJ_per_mol": 349, "log10_of_the_prefactor_of_exp(−ΔH/RT)_per_s": 18.2}}, "300 °C": {"log10_of_the_rate_per_s": {"ωB97M-V": -13.6, "PBE0-D3(BJ)": -13.5, "r²SCAN-D4": -14.6, "ωB97M(2)": -15.2, "CCSD(T)": -15.5}, "spread_across_methods_in_powers_of_ten": 2.0, "in_ωB97M-V": {"set_by": "the products' parting", "ΔH_kJ_per_mol": 348, "log10_of_the_prefactor_of_exp(−ΔH/RT)_per_s": 18.1}}, "400 °C": {"log10_of_the_rate_per_s": {"ωB97M-V": -8.9, "PBE0-D3(BJ)": -8.8, "r²SCAN-D4": -9.7, "ωB97M(2)": -10.3, "CCSD(T)": -10.5}, "spread_across_methods_in_powers_of_ten": 1.7, "in_ωB97M-V": {"set_by": "the products' parting", "ΔH_kJ_per_mol": 347, "log10_of_the_prefactor_of_exp(−ΔH/RT)_per_s": 18.0}}}, "species": [{"species": "Ti(NH2)3(NMe2)", "name": "triamido(dimethylamido)titanium", "formula": "C2H12N4Ti", "spin": "singlet", "starts_relaxed": {"by the learned potential": 32, "by DFT, until clearly higher": 3}, "in_PBE0-D3(BJ)": {"bonds_to_the_centre": [{"ligand": "NH2", "count": 3, "distances_Å": {"Ti–N": 1.906}, "bond_order": 0.99, "relaxed_force_constant_N_per_m": 305, "ligand's_intrinsic_charge_e": -0.39}, {"ligand": "NMe2", "count": 1, "distances_Å": {"Ti–N": 1.875}, "bond_order": 1.04, "relaxed_force_constant_N_per_m": 332, "ligand's_intrinsic_charge_e": -0.27}], "angles_degrees": {"N–Ti–N": [108, 109, 115]}, "centre's_charge_e": {"intrinsic": 1.39, "Bader": 2.17}, "dipole_moment_D": 0.41, "highest_filled_level_eV": -6.33, "orbital_gap_eV": 5.83, "zero_point_energy_kJ_per_mol": 408.9, "entropy_at_298_K_J_per_mol_K": 455, "strongest_harmonic_infrared_bands_[cm⁻¹,km/mol]": [[419, 204], [675, 166], [696, 209], [713, 220], [2977, 208]], "atoms_Å": "Ti 0.000 0.000 0.000; N 1.580 0.012 -1.066; H 2.523 -0.083 -0.718; H 1.612 0.206 -2.057; N -1.102 1.546 -0.167; H -1.403 2.133 0.597; H -1.405 1.959 -1.038; N -1.030 -1.517 -0.486; H -2.039 -1.548 -0.492; H -0.658 -2.337 -0.943; C 0.270 -1.165 2.790; N 0.514 -0.155 1.796; C 1.305 0.951 2.279; H -0.331 -1.969 2.367; H 1.211 -1.594 3.162; H -0.264 -0.752 3.657; H 1.462 1.692 1.489; H 0.815 1.462 3.119; H 2.296 0.620 2.622"}}, {"species": "Ti(NH2)2(NMe2)", "name": "diamido(dimethylamido)titanium", "formula": "C2H10N3Ti", "spin": "doublet", "⟨S²⟩_in_ωB97M-V": 0.753, "starts_relaxed": {"by the learned potential": 32, "by DFT, until clearly higher": 1}, "in_PBE0-D3(BJ)": {"bonds_to_the_centre": [{"ligand": "NH2", "count": 2, "distances_Å": {"Ti–N": 1.912}, "bond_order": 1.01, "relaxed_force_constant_N_per_m": 302, "ligand's_intrinsic_charge_e": -0.41}, {"ligand": "NMe2", "count": 1, "distances_Å": {"Ti–N": 1.896}, "bond_order": 0.99, "relaxed_force_constant_N_per_m": 314, "ligand's_intrinsic_charge_e": -0.35}], "angles_degrees": {"N–Ti–N": [119, 120]}, "centre's_charge_e": {"intrinsic": 1.17, "Bader": 1.78}, "centre's_intrinsic_spin_population": 1.1, "dipole_moment_D": 0.28, "highest_filled_level_eV": -4.74, "orbital_gap_eV": 4.05, "zero_point_energy_kJ_per_mol": 340.5, "entropy_at_298_K_J_per_mol_K": 420, "strongest_harmonic_infrared_bands_[cm⁻¹,km/mol]": [[426, 234], [666, 201], [702, 208], [995, 140], [2975, 212]], "atoms_Å": "Ti 0.000 0.000 0.000; N -0.139 -1.391 1.305; H 0.604 -2.032 1.548; H -0.945 -1.621 1.869; N 1.651 0.246 -0.933; H 1.854 0.939 -1.640; H 2.483 -0.311 -0.794; C -2.757 0.998 0.294; N -1.483 1.124 -0.365; C -1.452 2.193 -1.329; H -3.565 0.791 -0.421; H -3.024 1.913 0.841; H -2.742 0.177 1.017; H -1.655 3.167 -0.862; H -0.471 2.257 -1.808; H -2.197 2.044 -2.124"}}, {"species": "NH2", "name": "aminyl radical", "formula": "H2N", "smiles": "[NH2]", "spin": "doublet", "⟨S²⟩_in_ωB97M-V": 0.753}], "run_times": ["search over shapes, conformers and spins, with the learned potential OrbMol-v2, 3 runs (3 to 19 atoms): 13 to 172 s each on 4 vCPUs (AMD EPYC).", "PBE0-D3(BJ) relaxations and vibrations, in the DFT code, 2 runs (16 to 19 atoms): 283 to 355 s each on 8 vCPUs (AMD EPYC).", "single points in four functionals, with PBE0's charges and bond orders, in the DFT code, 2 runs (16 to 19 atoms): 143 to 219 s each on 8 vCPUs (AMD EPYC).", "PBE0-D3(BJ) relaxations and vibrations, in the DFT code (3 atoms): 11 s on 4 vCPUs (AMD EPYC).", "single points in four functionals, with PBE0's charges and bond orders, in the DFT code (3 atoms): 13 s on 4 vCPUs (AMD EPYC).", "CCSD(T) in a triple-zeta basis, and MP2 in a quadruple-zeta one, in the DFT code, 2 runs (16 to 19 atoms): 394 to 1,521 s each on 16 vCPUs (AMD EPYC).", "CCSD(T) in a triple-zeta basis, and MP2 in a quadruple-zeta one, in the DFT code (3 atoms): 6 s on 4 vCPUs (AMD EPYC).", "PBE0-D3(BJ) single points of the two unrelaxed fragments, in the DFT code (16 atoms): 18 s on 4 vCPUs (AMD EPYC)."]}